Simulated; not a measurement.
{"formula": "Fe6CoNi", "space_group": "R-3m", "property": "magnetic ground state among collinear orders", "method": {"name": "r²SCAN", "program": "dft", "known_error": "On metals of V to Ni other than oxides and halides in our tests, it told rightly whether a magnet has a net moment or is an antiferromagnet in 82 of 96, made strong magnets' net moments 14% too large on average, and gave moments to 13 of 22 that have no magnetic order. Its competing phases and elements may have used any of our builds. Put on one zero, their energies agreed within 0.13 meV per atom in nine of ten, but about one magnetic run in fifty ended in another state."}, "notes": ["The moments are spins alone, and a site's is that within a sphere whose radius is about 0.4 of its atom's shortest bond.", "A label such as Fe1 counts that element's sites, in the structure's order.", "The polarisation is averaged over about 0.1 eV.", "Moments that are too large can reverse the polarisation's sign, as they do in iron.", "r²SCAN puts the magnetic metals Cr, Fe and Co too low in energy beside many of their compounds, so one that has been made can seem unstable, most of all where that element is among its competing phases.", "In our tests r²SCAN made most magnetic metals' net moments too large, a few by over half. A weak moment can be several times too large, and even a large one may not be real."], "caution": "Some of these results are doubtful; see the notes after them.", "values": {"magnetic_order": "ferromagnetic", "kind_of_order_is_decided_in_this_method": true, "net_moment_μB_per_formula_unit": 19.03, "magnetisation_T": 2.41, "site_moments_μB": {"Fe1": 2.98, "Fe2": 2.55, "Fe3": 2.96, "Co": 1.94, "Ni": 1.07}, "spin_polarisation_at_fermi_level_percent": 13, "list_of_orders": [{"order": "parallel spins", "energy_meV_per_magnetic_atom": 0}, {"order": "spins opposed in none of the Co–Fe1 pairs at 2.45 Å, 1/3 of the Fe1–Fe2 pairs at 2.45 Å and none at 2.47 Å (0.6 μB on Ni)", "energy_meV_per_magnetic_atom": 203}, {"order": "spins opposed in none of the Co–Fe1 pairs at 2.45 Å, 1/3 of the Fe1–Fe2 pairs at 2.45 Å and all at 2.47 Å (0.5 μB on Ni)", "energy_meV_per_magnetic_atom": 276}, {"order": "spins opposed in all of the Co–Fe1 pairs at 2.45 Å, all of the Fe1–Fe2 pairs at 2.45 Å and all at 2.47 Å (0.6 μB on Ni)", "energy_meV_per_magnetic_atom": 297}]}, "structure": {"cell": {"a": 4.02, "c": 19.723}, "sites": [["Fe", "6c", 0, 0, 0.124], ["Fe", "6c", 0, 0, 0.249], ["Fe", "6c", 0, 0, 0.374], ["Co", "3a", 0, 0, 0], ["Ni", "3b", 0, 0, 0.5]], "relaxed_in": "r²SCAN", "starting_structure": "a calculated one from the Alexandria database"}, "ground_state": {"method": "r²SCAN", "program": "dft", "energy_above_hull_meV_per_atom": 12}, "notes_on_the_results": {"notes": ["By their coarse meshes of k-points, the list's energies can be several meV off.", "This is the lowest state found from 35 collinear starts. The list's distances and energies, per Fe or Co or Ni atom, are from rougher runs with fewer k-points, on the structure relaxed from parallel spins. With the two compared states relaxed and with the full k-points, the best other state of short period (spins opposed in none of the Co–Fe1 pairs at 2.45 Å, 1/3 of Fe1–Fe2 at 2.45 Å and all at 2.47 Å) lies 264 meV per Fe or Co or Ni atom higher. An order that turns over less often, as with two layers up and two down, or unevenly, as with one spin in four, lies closer to parallel spins, at +192 meV per Fe or Co or Ni atom with the full k-points, but isn't counted as the best other state. The list leaves out further states, from +293 up."]}}